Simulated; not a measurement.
{"step": "AlH2* → AlH* + H*", "face": "RuAl(110)", "about": "Part of a network of reactions for the thermal atomic layer deposition of RuAl on itself. The slab was cut from the crystal at rev-vdW-DF2's lattice (a = 2.993 Å), and is 6.3 Å thick, with its lowest 50% of atoms held and Al and Ru outermost. In rev-vdW-DF2 its surface energy is 42% above that of the lowest face that was tried, (100), at chemical potentials midway between those of the film's equilibria with its two neighbouring solids. In rev-vdW-DF2's tests of this slab with Cl, CO and an adatom, a finer k-mesh than the energies' moved an energy of adsorption by up to 0.007 eV (0.4%), a wider cell (where the site was the same) by 0.01 eV (0.6%), and more held layers by 0.05 eV (2.7%), where the percentages are of those energies' mean size. The clean slab has no moment in rev-vdW-DF2, but r²SCAN+rVV10 has a magnetic state that is 1 meV an atom lower, which isn't used.", "method": "Plane-wave PAW DFT in our DFT code. rev-vdW-DF2 made the structures and vibrations, from starts that learned potentials proposed, and r²SCAN+rVV10, optB88-vdW and RPBE are single points on those structures. optB88-vdW is close kin to rev-vdW-DF2, so their agreement shows little, and RPBE has no dispersion, so it binds large fragments too weakly. A star marks what is adsorbed. Each fragment is alone in its cell on a clean face, where a film that grows is crowded and rough. Energies are electronic, with no zero-point energy unless they say so. The slab is Al32Ru32, with its lowest 32 atoms held, in a cell of 1.01 nm² by 22.5 Å, with a dipole correction. Its k-mesh is 2×2 shifted for structures and 3×3 for energies, which are extrapolated from a Gaussian smearing of 0.2 eV. Each energy had a search for lower electronic states. rev-vdW-DF2's also tested for a magnet, and the other methods have spin only where it found one. Wavenumbers are with the slab held still, so by the reduced mass the stretch of a bond to one of its atoms is too low, by up to about half where that atom is much the lighter. Reactants and products are each at their lowest found, and apart, from runs that aren't among those timed here. Atoms count as bonded within 1.22 times the sum of their covalent radii plus 0.1 Å, and hollows of different stacking aren't told apart.", "search": "The learned potential PET-MAD began 18 scans and 40 guesses with the bonds half made, and refined the lowest, which it also tried at 24 other places. Another learned potential climbed from 32 copies of the lowest tops. DFT tried 2 of the lowest paths, and a lower one may exist. Moves between sites and conformers are taken to be faster than the step. One calculator jumped between all these structures, which is the likely cause of any warning on its trajectory's energy.", "known_errors": ["Against 15 barriers of small molecules on Ru, Rh, Ir and NiAl, derived from measurements (three are those of functionals that match molecular beams, one of them RPBE), the mean absolute error was 0.41 eV (46% of the mean size) in rev-vdW-DF2, 0.50 (55%) in r²SCAN+rVV10, 0.35 (39%) in optB88-vdW and 0.16 (18%) in RPBE. On average rev-vdW-DF2 put the 7 from the gas 0.56 eV (77%) too low, the 5 splittings on the surface 0.29 eV (31%) too low and the 3 recombinations 0.28 eV (22%) too high. In rev-vdW-DF2, 29 differences between them of over 0.2 eV (0.87 on average) were 58% off, and 86% had the right sign. So rev-vdW-DF2 missed our pass mark (0.2 eV and 25%, with differences under 50% off and 85% right in sign). RPBE met it. Trends between faces are barely tested. No measured case had a halogen, a precursor or a large ligand, or was on Mo or a silicide.", "In all 26 whole reactions that were checked against tabulated enthalpies (of metal halides, carbonyls and RuO₄), all four methods put the way from the gaseous precursor to the film too far uphill, by a mean 1.6 to 1.9 eV a molecule (47% to 57% of the mean size). Their spread doesn't show this error, and how it's shared among the steps is unknown.", "A random 162 steps were searched again on PET-MAD alone, about three times as hard and from another seed. In rev-vdW-DF2 its top was over 0.1 eV lower (about 14% of a typical barrier) in 24, and that much higher in 11. Only 10 of the lower ones were converged saddles that lead to the products, and those were at most 0.5 eV lower.", "As a test of the program alone, VASP made r²SCAN+rVV10 single points on the same structures for 1099 steps of smaller fragments without spin. Its barriers differed from our DFT code's by a mean 0.004 eV (0.6% of their mean size), and by at most 0.03."], "outcome": "The top is a saddle that was converged on DFT's forces, with a negative curvature along its mode. DFT relaxations from its two sides gave the structures before and after it. Those could stop at 0.05 eV/Å, so either may be a shelf and no true minimum.", "top_above_the_reactants_eV": {"rev-vdW-DF2": 0.06, "r²SCAN+rVV10": 0.06, "optB88-vdW": 0.07, "RPBE": 0.07, "range": "0.01 eV, of values near zero (0.01 eV without RPBE)"}, "reaction_energy_eV": {"rev-vdW-DF2": -0.13, "r²SCAN+rVV10": -0.18, "optB88-vdW": -0.05, "RPBE": 0.01, "range": "0.19 eV, of values near zero (0.13 eV without RPBE)", "signs": "too near zero to tell"}, "rates": {"about": "By transition-state theory, at kT/h over the highest in free energy of the top and the two sides, with no tunnelling, diffusion or count of equivalent paths. Where two fragments meet, a constant is per site, and is to be multiplied by both coverages. The adsorbate's atoms vibrate harmonically on a rigid slab, with imaginary modes and those under 50 cm⁻¹ raised to that, which understates the entropy of what is loosely bound.", "°C": [200, 300, 400], "forward": {"rev-vdW-DF2_zero_point_change_to_the_top_eV": -0.05, "rev-vdW-DF2_prefactor_over_the_top_at_300_°C_per_s": "1.2e+13", "log10_rate_constant_per_s": {"rev-vdW-DF2": [12.9, 13.0, 13.0], "r²SCAN+rVV10": [12.8, 12.9, 13.0], "optB88-vdW": [12.8, 12.9, 12.9], "RPBE": [12.8, 12.9, 13.0], "range": [0.1, 0.1, 0.1], "range_without_RPBE": [0.1, 0.1, 0.1]}}, "backward": {"rev-vdW-DF2_zero_point_change_to_the_top_eV": -0.03, "rev-vdW-DF2_prefactor_over_the_top_at_300_°C_per_s": "1.6e+13", "log10_rate_constant_per_s": {"rev-vdW-DF2": [11.5, 11.8, 12.1], "r²SCAN+rVV10": [10.9, 11.4, 11.7], "optB88-vdW": [12.2, 12.4, 12.6], "RPBE": [12.9, 13.0, 13.1], "range": [2.0, 1.6, 1.4], "range_without_RPBE": [1.3, 1.0, 0.9]}}}, "in_rev-vdW-DF2": {"apart": {"AlH2*": "Al to 2 Al and 2 Ru; H to 1 Ru", "AlH*": "Al to 2 Al and 2 Ru; H to 1 Ru", "H*": "H to 2 Ru"}, "along_the_path": {"before": {"eV_against_the_top_on_the_structures_mesh": -0.05, "parting_Al1–H3_Å": 1.96, "bonded": "Al to 2 Al and 2 Ru; H to 1 Ru"}, "top": {"eV_against_the_top_on_the_structures_mesh": 0.0, "parting_Al1–H3_Å": 2.51, "bonded": "Al to 2 Al and 2 Ru; H to 1 Ru"}, "after": {"eV_against_the_top_on_the_structures_mesh": -0.08, "parting_Al1–H3_Å": 3.07, "bonded": "Al to 2 Al and 2 Ru; H to 2 Ru"}}, "at_the_top": {"bonds_to_the_slab_Å": {"Al1–Ru(s)": [2.42, 2.5], "Al1–Al(s)": [2.86, 2.87], "H3–Ru(s)": [1.66]}, "own_bonds_Å": {"Al1–H2": 1.59}, "bader_charge_e": 0.83, "bader_charges_e": {"Al1": 1.73, "H2": -0.69, "H3": -0.21}, "work_function_eV": {"clean": 4.91, "with_it": 5.0}, "d_band_centre_of_the_bonded_atoms_when_clean_eV": -0.83, "largest_move_of_a_slab_atom_Å": 0.15, "wavenumbers_cm-1": "389i 130 190 209 317 404 446 1739 1856", "structure_Å": "Al1 0.00 0.00 1.94; H2 0.07 0.08 3.52; H3 -1.34 -2.07 1.46; Al(s) -1.68 1.25 -0.02; Al(s) 1.73 -1.16 -0.03; Ru(s) -0.90 -1.26 0.08; Ru(s) 0.92 1.31 0.02"}}, "run_times": ["a search for a fragment's poses with the learned potential PET-MAD (67 atoms): 145 s on 16 vCPUs (Intel Xeon).", "a search for a step's saddles with the learned potential PET-MAD (67 atoms): 424 s on 16 vCPUs (AMD EPYC).", "rev-vdW-DF2 search for a saddle and its ends in our DFT code, with the learned potential PET-MAD choosing the steps (67 atoms): 732 s on 16 vCPUs (Intel Xeon).", "rev-vdW-DF2 relaxation of a slab in our DFT code (64 atoms): 22 s on 16 vCPUs (AMD EPYC).", "rev-vdW-DF2 single point on a slab in our DFT code, with a search for lower electronic states, 3 runs (64 to 67 atoms): 40 to 566 s each on 16 vCPUs (AMD EPYC, Intel Xeon).", "r²SCAN+rVV10 single point on a slab in our DFT code, with a search for lower electronic states, 2 runs (64 to 67 atoms): 60 to 233 s each on 16 vCPUs (AMD EPYC, Intel Xeon).", "optB88-vdW single point on a slab in our DFT code, with a search for lower electronic states, 2 runs (64 to 67 atoms): 44 to 61 s each on 16 vCPUs (Intel Xeon).", "RPBE single point on a slab in our DFT code, with a search for lower electronic states, 2 runs (64 to 67 atoms): 22 to 64 s each on 16 vCPUs (Intel Xeon).", "searches for saddles and their ends with a learned potential, and not DFT (67 atoms): 19 s on one shared H100.", "rev-vdW-DF2 force constants of an adsorbate by finite differences in our DFT code (67 atoms): 271 s on 16 vCPUs (Intel Xeon)."]}